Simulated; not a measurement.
{"formula": "CuIBr3", "space_group": "P-1", "property": "orbital make-up of the electronic states", "method": {"name": "r²SCAN+rVV10, with Löwdin's projections of the states", "program": "our DFT code", "known_error": "In our tests on 61 crystals, our DFT code and VASP agreed within 0.05 eV on a centre and 1 point on a share nine times in ten, but another choice of orbitals often changes a share by 10 to 60% of itself, and typically moves a centre by 0.1 eV, or by 0.3 for an early metal's d and 0.7 for a metal's p."}, "notes": ["Our DFT code projects the states on free atoms' orbitals, made orthogonal by Löwdin's method, and our own script averages over energy, so counts and shares are approximate.", "A shell's centre is the mean energy of the middle 80% of its filled states, over all its element's atoms, and its marks are the means around their 10% and 90% points. Its count includes its share of the bonds, so a formally empty shell has one too.", "Energies are from the valence-band top, and states are counted down to −12 eV, or −17 for I 5p and Br 4p. A shell may have gaps between its marks, so its centre is a mean and needn't be a level. Weight in a distant band can pull a mark far out, and the centre too.", "The shares of the highest filled and the lowest empty state are means over any states that are degenerate with them. Those within 0.3 eV can differ, since a flatter band nearby can outweigh that state.", "The rest of the states lies in shells that aren't named, such as most elements' outer s, or in no orbital, as between the atoms. Most metals' empty p shells aren't projected on, so their neighbours' counts and shares take in part of that weight.", "These states are calculated without spin–orbit coupling, which would split Br 4p and I 5p.", "The remaining notes are on the crystal's structure and ground state.", "Without a U, the gap in r²SCAN+rVV10 of a compound with moments on an open d shell can be several times too narrow.", "r²SCAN+rVV10 can choose the wrong magnetic order, or give one to a crystal that really has none."], "structure": {"cell": {"a": 6.863, "b": 6.754, "c": 7.25, "alpha": 88.33, "beta": 100.15, "gamma": 103.16}, "sites": [["Cu", "2i", 0.2477, 0.497, 0.4903], ["I", "2i", 0.3216, 0.0761, 1.0245], ["Br", "2i", 0.059, 0.7535, 0.4911], ["Br", "2i", 0.1888, 0.403, 0.0358], ["Br", "2i", 0.4523, 0.2531, 0.5457]], "relaxed_in": "r²SCAN+rVV10", "starting_structure": "a calculated one from the Alexandria database"}, "values": {"filled_shells": {"Cu 3d": {"electrons_per_atom": 9.5, "centre_eV": -2.42, "lower_mark_eV": -4.1, "upper_mark_eV": -1.2}, "I 5p": {"electrons_per_atom": 4.8, "centre_eV": -2.47, "lower_mark_eV": -5.4, "upper_mark_eV": -0.7}, "Br 4p": {"electrons_per_atom": 5.3, "centre_eV": -2.61, "lower_mark_eV": -4.8, "upper_mark_eV": -0.8}}, "shares_within_0.3_eV_of_the_valence_band_top_percent": {"Br 4p": 72, "Cu 3d": 23, "I 5p": 4, "the rest": 2}, "shares_within_0.3_eV_of_the_conduction_band_bottom_percent": {"I 5p": 48, "Br 4p": 41, "Cu 3d": 4, "the rest": 6}, "shares_of_the_highest_filled_state_percent": {"Br 4p": 77, "Cu 3d": 21, "I 5p": 1, "the rest": 1}, "shares_of_the_lowest_empty_state_percent": {"I 5p": 53, "Br 4p": 39, "Cu 3d": 1, "the rest": 7}}, "ground_state": {"method": "r²SCAN+rVV10", "program": "our DFT code", "energy_above_hull_meV_per_atom": 70, "magnetic_order": "antiferromagnetic"}, "run_times": {"this_property": ["Our DFT code, r²SCAN+rVV10 single point with density of states (20 atoms, 60 k-points, 360-point k-mesh for the density of states, spin-polarised): 5.2 min on 16 vCPUs (Intel Xeon)."]}}